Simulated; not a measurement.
{"subject": "Segregation of Ti in place of Sc to the Σ3 (112)[1-10] symmetric tilt boundary of Al3Sc (L12)", "series": ["Guests in place of Sc at the Σ3 (112)[1-10] symmetric tilt boundary of Al3Sc (L12), in which the guest changes", "Ti in place of Sc at the grain boundaries of Al3Sc (L12), in which the boundary changes"], "method": "Plane-wave PAW r²SCAN, at a cutoff of 360 eV, with no spin–orbit coupling, zero-point energy or entropy. The periodic cell has 240 sites and one guest for every 1.64 nm² of the boundary, 13.6 Å from its images. Its size is fixed, and its second boundary, whose atoms are held, is 12.8 Å away. The learned potential PET-MAD proposed forms at the boundary from 45 starts. r²SCAN relaxed 7 of those forms, mostly the likeliest to be lowest. The perfect crystal, in a cell of 108 sites, was searched likewise. Throughout, the perfect crystal included, the guest replaces one Sc atom. It may prefer another sort of site, which isn't compared here. A guest beside a vacancy wasn't tried, and a large one may lie lower there. Relaxations ran to 0.015 eV/Å, looser than the program's default, on 2 k-points with a Gaussian smearing of 0.25 eV. Each energy is a single point on 15 k-points, at a smearing of 0.15 eV, with a search for lower electronic states, extrapolated to no smearing. In those the program solves a few k-points and interpolates to the rest, which isn't its default, and the search's trials take a coarser mesh. The other cells' meshes are about as dense. The other methods are such single points on r²SCAN's lowest structures, scaled to their own volume of Al3Sc: PBEsol (330 eV, lengths × 0.9961) and RPBE (330 eV, lengths × 1.0128). Neighbours are an element's atoms up to 1.25 times as far as its nearest. A segregation energy is a form's energy less that of the guest's lowest form in the perfect crystal, so a negative one means that the boundary binds it. Whether the guest would dissolve or precipitate isn't tested.", "known_errors": "In our tests on 6 cases in conducting compounds, twice the area moved the lowest segregation energy by 0.03 eV on average (3% of the mean size, and at most 0.05 eV), and the change in the work of separation by 0.02 eV on average (2% of the mean size, and at most 0.03 eV). Harder searches on other potentials found a form over 0.05 eV lower, in the bulk or at the boundary, in 1 of 20 random cases, and on the faces in 1 of 20. The wider cells were of NiAl, RuAl and TiN, the searches were in those, ZrN and TaN, and neither had a silicide or an antisite.", "lab_check": "Too few measurements could be compared to pass or fail our segregation energies in conducting compounds. Against the only one, a loosely measured free energy in NiAl, r²SCAN bound the guest too strongly, by 438% of the measured size.", "clean_boundary": {"method": "r²SCAN", "crystal": "L12", "sigma": 3, "disorientation_deg": 60.0, "energy_J_m2": 0.94, "excess_volume_A": 0.29, "roomiest_hole_radius_A": 2.17, "roomiest_hole_radius_in_the_bulk_A": 2.04, "repeat_in_coincidence_cells": 2, "found_by": "A search of 9,263 trials on interatomic potentials, ranked by the learned PET-MAD, varied the grains' slide, the boundary's number of atoms and its repeat, at the crystal's composition. r²SCAN relaxed the lowest candidates, and this is the lowest of those that ended soundly, or the simplest that ties with it. Another form lies within 3% of its energy."}, "in_the_perfect_crystal": [{"form": "in place of Sc", "r²SCAN": {"site_without_the_guest": {"neighbours": "12 Al at a mean 2.89 Å", "Voronoi_volume_A3": 17.1}, "guest_to_neighbours_A": {"Al": [2.85, 2.85, 2.85, 2.85, 2.85, 2.85, 2.85, 2.85, 2.85, 2.85, 2.85, 2.85]}, "guest_Voronoi_volume_A3": 16.4, "largest_move_of_the_host_A": 0.04, "guest_Bader_charge_e": 0.94, "guest_Hirshfeld_moment_muB": 0.0}, "PBEsol": {"guest_Hirshfeld_moment_muB": 0.0}, "RPBE": {"guest_Hirshfeld_moment_muB": 0.0}}], "at_the_boundary": [{"form": "in place of Sc, 2.0 Å from the plane (the tightest site)", "such_places_per_nm2": 2.44, "r²SCAN": {"site_without_the_guest": {"neighbours": "11 Al at a mean 2.84 Å", "Voronoi_volume_A3": 16.8}, "guest_to_neighbours_A": {"Al": [2.71, 2.71, 2.72, 2.72, 2.74, 2.78, 2.78, 2.83, 2.86, 2.86, 2.92]}, "guest_Voronoi_volume_A3": 15.9, "largest_move_of_the_host_A": 0.09, "guest_Bader_charge_e": 0.87, "guest_Hirshfeld_moment_muB": 0.0, "segregation_energy_eV": -0.45}, "PBEsol": {"guest_Hirshfeld_moment_muB": 0.0}, "RPBE": {"guest_Hirshfeld_moment_muB": 0.0}}, {"form": "in place of Sc, 2.8 Å from the plane", "such_places_per_nm2": 1.22, "r²SCAN": {"site_without_the_guest": {"neighbours": "11 Al at a mean 2.86 Å and 6 Sc at a mean 4.03 Å", "Voronoi_volume_A3": 17.3}, "guest_to_neighbours_A": {"Al": [2.75, 2.75, 2.76, 2.77, 2.77, 2.82, 2.82, 2.87, 2.87, 2.89, 2.89], "Sc": [3.62, 3.96, 4.01, 4.01, 4.32, 4.32]}, "guest_Voronoi_volume_A3": 16.5, "largest_move_of_the_host_A": 0.08, "guest_Bader_charge_e": 0.92, "guest_Hirshfeld_moment_muB": 0.0, "segregation_energy_eV": -0.19}}, {"form": "in place of Sc, 3.5 Å from the plane", "such_places_per_nm2": 1.22, "r²SCAN": {"site_without_the_guest": {"neighbours": "12 Al at a mean 2.89 Å", "Voronoi_volume_A3": 17.1}, "guest_to_neighbours_A": {"Al": [2.78, 2.78, 2.81, 2.81, 2.83, 2.84, 2.85, 2.85, 2.89, 2.89, 2.93, 2.93]}, "guest_Voronoi_volume_A3": 16.3, "largest_move_of_the_host_A": 0.07, "guest_Bader_charge_e": 0.95, "guest_Hirshfeld_moment_muB": 0.0, "segregation_energy_eV": -0.19}}, {"form": "in place of Sc, 2.8 Å from the plane", "such_places_per_nm2": 1.22, "r²SCAN": {"site_without_the_guest": {"neighbours": "12 Al at a mean 2.88 Å", "Voronoi_volume_A3": 16.8}, "guest_to_neighbours_A": {"Al": [2.75, 2.75, 2.79, 2.79, 2.8, 2.83, 2.83, 2.84, 2.84, 2.86, 2.86, 3.13]}, "guest_Voronoi_volume_A3": 16.1, "largest_move_of_the_host_A": 0.06, "guest_Bader_charge_e": 0.93, "guest_Hirshfeld_moment_muB": 0.0, "segregation_energy_eV": -0.18}}, {"form": "in place of Sc, 3.4 Å from the plane", "such_places_per_nm2": 1.22, "r²SCAN": {"site_without_the_guest": {"neighbours": "12 Al at a mean 2.91 Å", "Voronoi_volume_A3": 17.4}, "guest_to_neighbours_A": {"Al": [2.82, 2.84, 2.85, 2.85, 2.85, 2.86, 2.86, 2.86, 2.87, 2.87, 2.93, 2.93]}, "guest_Voronoi_volume_A3": 16.6, "largest_move_of_the_host_A": 0.08, "guest_Bader_charge_e": 0.96, "guest_Hirshfeld_moment_muB": 0.0, "segregation_energy_eV": 0.01}}, {"form": "in place of Sc, 0.9 Å from the plane", "such_places_per_nm2": 2.44, "r²SCAN": {"site_without_the_guest": {"neighbours": "11 Al at a mean 3.00 Å and 1 Sc at a mean 3.05 Å", "Voronoi_volume_A3": 19.2}, "guest_to_neighbours_A": {"Al": [2.75, 2.78, 2.81, 2.83, 2.84, 2.85, 2.89, 2.91, 3.09, 3.15], "Sc": [3.05]}, "guest_Voronoi_volume_A3": 18.3, "largest_move_of_the_host_A": 0.1, "guest_Bader_charge_e": 0.88, "guest_Hirshfeld_moment_muB": 0.0, "segregation_energy_eV": 0.03}}, {"form": "in place of Sc, on the plane (the roomiest site)", "such_places_per_nm2": 1.22, "r²SCAN": {"site_without_the_guest": {"neighbours": "11 Al at a mean 3.10 Å and 3 Sc at a mean 3.22 Å", "Voronoi_volume_A3": 19.8}, "guest_to_neighbours_A": {"Al": [2.79, 2.79, 2.82, 2.82, 2.82, 2.82, 3.07, 3.23, 3.23], "Sc": [3.03, 3.04, 3.66]}, "guest_Voronoi_volume_A3": 18.9, "largest_move_of_the_host_A": 0.08, "guest_Bader_charge_e": 0.78, "guest_Hirshfeld_moment_muB": 0.0, "segregation_energy_eV": 0.1}}], "lowest_form": {"segregation_energy_eV": {"r²SCAN": -0.45, "PBEsol": -0.44, "RPBE": -0.41}, "agreement": "The methods agree on the sign. In r²SCAN, PBEsol and RPBE the boundary binds the guest. They span 0.04 eV, or 9% of the largest."}, "cohesion": {"method": "The cell is parted at the weakest cut that was found for the clean boundary (others may be as weak) by 13 Å of vacuum, with a dipole correction, and relaxed. The change in the work of separation is the guest's energy on the faces less that in its lowest form at the boundary (Rice and Wang's measure), so a positive one strengthens it and a negative one embrittles it. This is ideal brittle parting, with no plasticity, and it matters only as far as the guest gathers there. r²SCAN relaxed 5 of the potential's forms on the faces.", "lab_check": "Too few measurements could be compared to pass or fail our changes to cohesion in conducting compounds. r²SCAN had the right sign for 0 of 2 guests that mechanical tests find to strengthen NiAl's boundaries, or for 2 of 2 with the guest left where the cut finds it. No other compound was checked.", "doubts": ["Some of these results are doubtful; see the notes after them."], "with_the_guest_in_its_lowest_form_on_or_just_under_either_face": {"form": "in place of Sc, 1.8 Å beneath the outermost plane of a face that ends in Al", "r²SCAN": {"site_without_the_guest": {"neighbours": "9 Al at a mean 2.86 Å and 1 Sc at a mean 3.01 Å", "Voronoi_volume_A3": 20.5}, "guest_to_neighbours_A": {"Al": [2.69, 2.7, 2.73, 2.74, 2.74, 2.76, 2.81, 2.82, 2.91], "Sc": [2.92]}, "guest_Voronoi_volume_A3": 17.6, "largest_move_of_the_host_A": 0.3, "guest_Bader_charge_e": 0.79, "guest_Hirshfeld_moment_muB": 0.28, "change_in_work_function_eV": -0.02, "segregation_energy_eV": -0.33}, "PBEsol": {"guest_Hirshfeld_moment_muB": 0.0}, "RPBE": {"guest_Hirshfeld_moment_muB": 0.0}, "change_in_work_of_separation_eV_per_guest": {"r²SCAN": 0.11, "PBEsol": 0.1, "RPBE": 0.1}, "at_this_coverage": {"r²SCAN": {"J_m2": 0.01, "percent_of_the_clean_work": 0.4}}, "agreement": "The methods agree on the sign. In r²SCAN, PBEsol and RPBE it raises the work of separation of the boundary. They span 0.01 eV, or 9% of the largest."}, "with_the_guest_left_where_that_cut_finds_it": {"form": "in place of Sc, 0.8 Å beneath the outermost plane of a face that ends in Al and Sc, though open to the vacuum", "r²SCAN": {"site_without_the_guest": {"neighbours": "7 Al at a mean 2.87 Å"}, "guest_to_neighbours_A": {"Al": [2.65, 2.65, 2.71, 2.74, 2.74, 2.77, 2.78]}, "largest_move_of_the_host_A": 0.12, "guest_Bader_charge_e": 0.84, "guest_Hirshfeld_moment_muB": 0.0, "change_in_work_function_eV": 0.08, "segregation_energy_eV": 0.28}, "PBEsol": {"guest_Hirshfeld_moment_muB": 0.0}, "RPBE": {"guest_Hirshfeld_moment_muB": 0.0}, "change_in_work_of_separation_eV_per_guest": {"r²SCAN": 0.72, "PBEsol": 0.68, "RPBE": 0.63}, "at_this_coverage": {"r²SCAN": {"J_m2": 0.07, "percent_of_the_clean_work": 2.9}}, "agreement": "The methods agree on the sign. In r²SCAN, PBEsol and RPBE it raises the work of this parting, which isn't the easiest. They span 0.09 eV, or 12% of the largest."}, "notes_on_the_results": {"doubts": ["In r²SCAN, on the faces, the cell without the guest is magnetic, which may be an artefact."]}}, "structure": {"about": "The lowest form at the boundary, relaxed in r²SCAN, in Å, from the guest outwards. The boundary is normal to z.", "cell": [[11.559, 7.078, 0.0], [-11.559, 7.078, 0.0], [0.0, 0.0, 25.61]], "atoms": "Ti 0.00 0.00 0.00; Al 1.35 0.16 2.34; Al 1.43 -0.01 -2.31; Al -1.42 -0.03 -2.31; Al -1.46 0.24 2.28; Al -0.02 -2.35 -1.41; Al -1.44 2.36 -0.28; Al 1.35 2.40 -0.40; Al 1.31 -2.26 1.07; Al 2.85 0.08 0.12; Al -2.86 -0.02 0.06; Al -1.44 -2.30 1.08; Sc -0.01 2.36 -3.05; Sc -0.07 2.64 2.85; Sc 2.89 -2.35 -1.41; Sc -2.89 -2.39 -1.49; Sc 2.90 2.60 2.13; Al -1.49 -2.10 3.82; Al 1.49 -2.17 3.79; Al -0.01 0.28 4.71; Al -2.89 2.33 -3.06; Al 1.44 -2.36 -3.94; Al 0.01 0.00 -4.82; Al 2.88 2.36 -3.06; Al -1.44 -2.37 -3.95; Al 1.38 -4.62 -0.43; Al -4.26 0.23 2.32; Al -2.89 2.73 2.83; Al -1.47 -4.65 -0.29; Al -0.02 4.68 -1.41; Al 4.31 -0.01 -2.34; Al -4.34 -0.03 -2.35; Al -4.30 2.40 -0.32; Al 4.36 0.14 2.38; Al -4.30 -2.33 1.09; Al 4.37 2.44 -0.44; Al -1.46 4.73 1.10; Al 1.32 4.78 1.10; Al 4.44 -2.29 1.09; Sc -0.07 -4.44 2.82; Sc 2.87 0.23 4.73; Sc -2.88 0.29 4.73; Sc -0.01 -4.71 -3.04; Sc -2.88 -0.01 -4.81; Sc 2.88 0.01 -4.83; Sc -2.88 4.68 -1.47; Sc 2.88 4.71 -1.40; Sc 2.88 -4.47 2.11; Sc 5.76 0.02 0.02; Sc -5.78 0.02 0.02; Al -2.89 -4.36 2.84; Al 4.28 -2.18 3.81; Al -4.30 -2.10 3.84; Al 1.46 2.63 5.39; Al -1.45 2.65 5.45; Al -1.44 2.36 -5.59; Al 1.44 2.37 -5.59; Al -1.44 4.70 -3.96; Al 1.45 4.71 -3.95; Al 4.33 -2.36 -3.95; Al 2.89 -4.72 -3.07; Al -4.35 -2.38 -3.96; Al -2.89 -4.74 -3.06; Al 1.50 4.90 3.81; Al -5.77 -2.38 -1.43; Al 5.79 -2.38 -1.43; Al -1.48 4.98 3.84; Sc 0.00 -2.12 6.33; Sc 0.00 -2.36 -6.46; Sc -5.72 2.63 2.84; Sc -5.78 2.35 -3.05; Sc 5.78 2.35 -3.05; Sc 5.85 2.63 2.84; Sc 0.00 -7.06 0.03; Al 1.47 -4.45 5.38; Al -1.45 -4.43 5.44; Al -2.89 -2.11 6.32; Al 2.89 -2.13 6.32; Al 1.44 0.23 7.19; Al -1.45 0.24 7.20; Al 4.31 2.62 5.39; Al -4.33 2.64 5.45; Al 1.44 -4.70 -5.59; Al -1.44 -4.71 -5.59; Al -5.76 0.27 4.72; Al -4.34 2.36 -5.59; Al 2.89 -2.34 -6.46; Al 4.33 2.37 -5.59; Al -2.89 -2.36 -6.46; Al 5.78 0.27 4.72; Al -1.45 -0.04 -7.34; Al 5.77 0.00 -4.83; Al -5.79 0.00 -4.83; Al 1.46 -0.02 -7.41; Al -7.11 -2.29 1.09; Al -7.19 0.15 2.39; Al 7.21 -0.04 -2.35; Al -7.17 2.44 -0.44; Al -7.24 -0.01 -2.34; Al 7.25 2.41 -0.33; Al 7.28 0.23 2.33; Al 7.24 -2.34 1.09; Sc 0.00 4.72 -6.46; Sc 0.00 4.96 6.34; Al -0.01 -6.80 4.72; Al 0.01 2.59 7.97; Al 4.33 0.22 7.19; Al -0.01 2.33 -8.07; Al -4.34 0.23 7.20; Al 7.26 -2.10 3.84; Al -7.28 -2.18 3.80; Al -2.89 4.71 -6.46; Al 2.89 4.74 -6.47; Al -4.34 -0.04 -7.35; Al 2.89 4.94 6.33; Al -2.89 4.96 6.33; Al 0.01 -7.07 -4.83; Al 7.22 -2.38 -3.95; Al 4.31 -0.02 -7.41; Al -7.24 -2.37 -3.94; Al 8.66 -0.01 0.07; Al -8.67 0.10 0.12; Sc 5.77 -2.12 6.33; Sc -5.79 -2.12 6.33; Sc 2.89 2.59 7.96; Sc -2.89 2.32 -8.04; Sc 2.89 2.37 -8.04; Sc -2.89 2.61 7.98; Sc 5.77 -2.36 -6.46; Sc -5.79 -2.36 -6.46; Al 0.00 -4.48 7.96; Al -1.44 -2.11 8.83; Al 1.45 -2.12 8.84; Al -0.01 -4.75 -8.07; Al -1.49 -2.37 -8.96; Al 1.50 -2.29 -9.00; Al -7.25 2.63 5.39; Al 7.22 2.64 5.45; Al 7.22 2.36 -5.59; Al -7.23 2.37 -5.59; Sc 2.89 -4.49 7.95; Sc -2.89 -4.47 7.97; Sc -0.01 0.24 9.74; Sc 2.89 -4.70 -8.04; Sc -2.89 -4.76 -8.04; Sc 8.66 0.28 4.76; Sc -8.67 0.23 4.76; Sc 8.67 -0.01 -4.82; Sc -8.67 0.01 -4.84; Sc -0.07 -0.03 -9.96; Al -4.34 -2.11 8.84; Al 4.32 -2.12 8.85; Al 2.89 0.23 9.73; Al -2.89 0.25 9.73; Al 5.77 2.59 7.96; Al -5.79 2.59 7.96; Al -5.77 2.33 -8.07; Al 7.22 0.23 7.20; Al 5.79 2.33 -8.07; Al -7.23 0.22 7.20; Al -4.30 -2.37 -8.96; Al 4.28 -2.29 -9.00; Al -1.49 4.70 -8.96; Al -1.44 4.97 8.84; Al 1.45 4.96 8.85; Al 1.50 4.79 -9.00; Al 7.22 -0.04 -7.35; Al 10.05 0.23 2.33; Al -7.25 -0.02 -7.41; Al -2.89 -0.12 -9.96; Al -10.10 -0.01 -2.34; Al 10.12 -0.04 -2.35; Al -10.15 0.14 2.39; Al 1.40 2.46 -10.41; Al -1.51 2.37 -10.47; Al -1.44 2.62 10.45; Al 1.45 2.60 10.46; Sc 2.89 0.00 -10.70; Sc 5.78 0.23 9.74; Sc -5.78 0.23 9.74; Al -1.44 -4.45 10.45; Al 1.45 -4.48 10.46; Al 1.40 -4.62 -10.41; Sc -5.72 -0.03 -9.96; Sc 5.84 -0.03 -9.96; Al 4.37 2.46 -10.41; Al -4.28 2.37 -10.47; Al -0.02 -2.11 11.36; Al -1.51 -4.70 -10.47; Al 7.21 -2.11 8.84; Al 4.32 2.60 10.46; Al -4.34 2.62 10.45; Al -7.23 -2.12 8.85; Al 7.26 -2.37 -8.96; Al -7.28 -2.29 -9.00; Sc -2.89 -2.11 11.32; Sc -0.01 -6.84 9.74; Sc 2.89 -2.14 11.39; Al 1.32 -2.19 -11.71; Al -1.46 -2.14 -11.71; Al -0.02 4.97 11.37; Al 10.11 0.24 7.21; Al -10.12 0.23 7.20; Al 1.39 0.15 12.35; Al 10.11 -0.04 -7.35; Al -10.10 -0.02 -7.41; Al -1.47 0.18 12.46; Al -4.32 -2.14 -11.71; Sc -2.89 4.97 11.32; Al 4.45 -2.19 -11.71; Sc 2.89 4.94 11.39; Al 1.32 4.89 -11.71; Al -1.46 4.93 -11.71; Al -7.19 2.46 -10.41; Al -5.77 -2.11 11.37; Al 5.79 -2.11 11.37; Al 7.28 2.37 -10.47; Al 7.22 2.62 10.45; Al -7.24 2.60 10.46; Al 8.66 0.25 9.73; Sc 0.00 2.57 -12.78; Al -8.67 0.23 9.73; Al 4.38 0.15 12.35; Al -4.31 0.18 12.47; Al 8.66 -0.12 -9.96; Al 2.89 2.49 -12.68; Al -2.89 2.60 -12.73; Sc 0.00 -4.51 -12.78; Sc -8.67 0.01 -10.70; Al 2.89 -4.58 -12.68; Al -2.89 -4.48 -12.73; Al -7.11 -2.19 -11.71; Al 7.24 -2.15 -11.71; Sc 5.77 2.57 -12.78; Sc -5.79 2.57 -12.78; Al -7.18 0.15 12.36; Al 7.24 0.18 12.46; Sc 11.49 -0.03 -9.96; Al -10.17 0.15 12.36; Al 10.08 0.18 12.46"}, "run_times": ["relaxations with the learned potential PET-MAD, which propose the guest's sites, 3 runs (108 to 240 atoms): 79 to 389 s each on 16 vCPUs (AMD EPYC, Intel Xeon).", "r²SCAN relaxation, 11 runs (108 to 240 atoms): 44 to 284 s each on 8 vCPUs (AMD EPYC, Intel Xeon).", "r²SCAN single point, with a search for lower electronic states, in the DFT code, 2 runs (108 atoms): 219 to 276 s each on 8 vCPUs (AMD EPYC).", "PBEsol stresses of the perfect crystal, for its lattice, in the DFT code (4 atoms): 5 s on 16 vCPUs (AMD EPYC).", "PBEsol single point, with a search for lower electronic states, in the DFT code, 2 runs (108 atoms): 105 to 111 s each on 8 vCPUs (AMD EPYC).", "RPBE stresses of the perfect crystal, for its lattice, in the DFT code (4 atoms): 5 s on 16 vCPUs (AMD EPYC).", "RPBE single point, with a search for lower electronic states, in the DFT code, 2 runs (108 atoms): 114 to 181 s each on 8 vCPUs (AMD EPYC).", "r²SCAN single point, with a search for lower electronic states, in the DFT code, 8 runs (240 atoms): 916 to 1,894 s each on 16 vCPUs (AMD EPYC, Intel Xeon).", "PBEsol single point, with a search for lower electronic states, in the DFT code (240 atoms): 2,552 s on 16 vCPUs (Intel Xeon).", "PBEsol single point, with a search for lower electronic states, in the DFT code, 4 runs (240 atoms): 26 to 49 s each on one H100.", "RPBE single point, with a search for lower electronic states, in the DFT code (240 atoms): 1,580 s on 16 vCPUs (Intel Xeon).", "RPBE single point, with a search for lower electronic states, in the DFT code, 4 runs (240 atoms): 29 to 48 s each on one H100.", "r²SCAN relaxation (240 atoms): 26 s on one H200.", "r²SCAN relaxation, 4 runs (240 atoms): 956 to 3,071 s each on 16 vCPUs (Intel Xeon).", "r²SCAN relaxation, 2 runs (240 atoms): 25 to 27 s each on one H100.", "r²SCAN single point, with a search for lower electronic states, in the DFT code (240 atoms): 103 s on one H200.", "r²SCAN single point, with a search for lower electronic states, in the DFT code, 2 runs (240 atoms): 95 to 117 s each on one H100."]}